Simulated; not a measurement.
{"formula": "Sr3Ca5Co4Fe4O24", "space_group": "P1", "property": "band gap", "method": {"name": "HSE06, without phonons or spin–orbit coupling", "program": "dft", "known_error": "In our tests HSE06 and r²SCAN disagreed on which magnets are half-metals, as on Co₂MnSi and Co₂FeSi, and we have no test of one spin's gap against measurement."}, "notes": ["HSE06 exaggerates a metal's splitting of the spins, and can make a half-metal of one that really has no such gap, or no moments.", "The calculation keeps the crystal's symmetry, so it could miss a gap that needs orbitals or charges to order, or atoms to pair.", "The remaining notes are on the crystal's structure and ground state.", "r²SCAN+U can choose the wrong magnetic order, or give one to a crystal that really has none.", "With a U, an order of the d orbitals can distort a crystal far more than it really does."], "caution": "The crystal's structure or ground state is in some doubt; see the notes after the results.", "structure": {"cell": {"a": 7.565, "b": 7.615, "c": 7.626, "alpha": 90.23, "beta": 90.35, "gamma": 90.21}, "sites": [["Sr", "1a", 0, 0, 0], ["Sr", "1a", 0.0053, 0.4998, 1], ["Sr", "1a", 0.5013, 0.4943, 0.9989], ["Ca", "1a", 0.473, 0.0228, 0.5023], ["Ca", "1a", 0.4839, 0.5236, 0.4999], ["Ca", "1a", 0.5134, 0.9994, 0.9968], ["Ca", "1a", 0.9754, 0.0295, 0.5023], ["Ca", "1a", 0.9772, 0.522, 0.504], ["Co", "1a", 0.2438, 0.2581, 0.7458], ["Co", "1a", 0.2442, 0.7602, 0.7485], ["Co", "1a", 0.2437, 0.7615, 0.256], ["Co", "1a", 0.743, 0.7597, 0.7465], ["Fe", "1a", 0.245, 0.2587, 0.2544], ["Fe", "1a", 0.7407, 0.2571, 0.746], ["Fe", "1a", 0.7415, 0.2578, 0.2534], ["Fe", "1a", 0.7429, 0.7608, 0.2533], ["O", "1a", 0.0083, 0.7347, 0.2335], ["O", "1a", 0.2112, 0.0158, 0.2906], ["O", "1a", 0.2135, 0.0261, 0.7175], ["O", "1a", 0.218, 0.2382, 0.0105], ["O", "1a", 0.2237, 0.7308, 0.5183], ["O", "1a", 0.2676, 0.4904, 0.7665], ["O", "1a", 0.2693, 0.7838, 0.9813], ["O", "1a", 0.2735, 0.5041, 0.234], ["O", "1a", 0.2898, 0.2834, 0.4931], ["O", "1a", 0.4805, 0.7889, 0.2788], ["O", "1a", 0.4949, 0.2211, 0.2185], ["O", "1a", 0.4984, 0.2184, 0.7814], ["O", "1a", 0.5047, 0.7875, 0.7211], ["O", "1a", 0.708, 0.2283, 0.4986], ["O", "1a", 0.7095, 0.4986, 0.7207], ["O", "1a", 0.7153, 0.5091, 0.2792], ["O", "1a", 0.72, 0.7468, 0.0113], ["O", "1a", 0.7689, 0.0087, 0.2337], ["O", "1a", 0.7689, 0.2757, 0.0016], ["O", "1a", 0.7727, 0.017, 0.7651], ["O", "1a", 0.7756, 0.7791, 0.4905], ["O", "1a", 0.9818, 0.7325, 0.7682], ["O", "1a", 0.9847, 0.29, 0.7104], ["O", "1a", 0.9913, 0.2882, 0.2902]], "relaxed_in": "r²SCAN+U (U = 2.3 eV on Co and 2.5 eV on Fe)", "starting_structure": "a calculated one from the Materials Project"}, "values": {"band_gap_eV": 0.0, "gap_of_one_spin_eV": 1.93, "sizes_of_the_largest_moments_within_atomic_spheres_μB": {"Fe": 3.44, "Co": 2.8, "O": 0.22}}, "ground_state": {"method": "r²SCAN+U", "program": "dft", "energy_above_hull_meV_per_atom": 64, "band_gap_eV": 0.0, "magnetic_order": "ferromagnetic", "kind_of_order_is_decided_in_this_method": false}, "notes_on_the_results": {"notes": ["It is a half-metal in HSE06: the minority spin has a gap of 1.93 eV, with the Fermi level about 0.8 eV above the gap's lower edge.", "In r²SCAN+U it is a half-metal too.", "The remaining notes are on the crystal's structure and ground state.", "The crystal's relaxation began in space group Cm with 40 atoms in the primitive cell, and didn't keep that symmetry.", "The crystal comes out as a metal with its U, which suits insulators: a U favours moments, and an order of charges or orbitals that would open a gap can be missed."]}, "run_times": {"this_property": ["HSE06 single point with band energies, 2 runs (40 atoms, 36 k-points, bands at 8 k-points, spin-polarised): 5.5 to 5.7 min each on 32 vCPUs (Intel Xeon).", "PBEsol+U single point, 6 runs (40 atoms, 8 k-points, spin-polarised): 54 to 78 s each on 4 vCPUs (Intel Xeon), summing to 7.2 min.", "PBEsol+U search for the lowest filling of the orbitals (40 atoms, 8 k-points, spin-polarised, light settings): 11 min on 16 vCPUs (AMD EPYC).", "Together these used 9.4 vCPU-hours."]}}